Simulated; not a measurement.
{"formula": "Nd3Ga3Ge2O10S3", "space_group": "P-62c", "property": "cell", "units": {"volume": "Å³ per atom", "a": "Å", "c": "Å"}, "notes": ["A calculated cell leaves out zero-point and thermal expansion, unless its method names them.", "The starting structure is from Yan et al., Dalton Transactions, 2025, doi:10.1039/d5dt01100k, with one misprinted coordinate corrected.", "Our PAW files hold the 4f electrons of Nd in the core, as those of a trivalent ion, so its 4f moments and levels are left out unless a method treats that shell by name.", "A method without structure_from relaxed the crystal itself. Its time sums all of its runs on this crystal, with any search of magnetic orders. A method with structure_from starts from that ground state, whose runs its time leaves out, and so does one with relaxed_again_from, which then relaxes the crystal by its own method. Runs on elements and free atoms, which many crystals share, are mostly left out too. Machines differ, so like runs' times can differ severalfold. K-points are counted before symmetry."], "calculated": {"the local density approximation": [{"method": "LDA", "program": "our DFT code", "values": {"volume": 14.67, "a": 9.905, "c": 7.252}, "vCPU_hours": 1.1, "longest_run": "Our DFT code, LDA single point (42 atoms, 36 k-points, spin-polarised): 2.7 min on 4 vCPUs (AMD EPYC)"}], "GGAs": [{"method": "AM05", "program": "VASP 6.6.1", "values": {"volume": 15.24, "a": 10.045, "c": 7.327}}, {"method": "BLYP", "program": "our DFT code", "values": {"volume": 16.46, "a": 10.314, "c": 7.503}, "vCPU_hours": 1.1, "longest_run": "Our DFT code, BLYP single point (42 atoms, 36 k-points, spin-polarised): 3.7 min on 4 vCPUs (AMD EPYC)"}, {"method": "PBE", "program": "VASP 6.6.1", "values": {"volume": 15.8, "a": 10.17, "c": 7.407}}, {"method": "PBE", "program": "our DFT code", "values": {"volume": 15.82, "a": 10.174, "c": 7.414}, "vCPU_hours": 1.3, "longest_run": "Our DFT code, PBE single point (42 atoms, 36 k-points, spin-polarised): 3.1 min on 4 vCPUs (AMD EPYC)"}, {"method": "PBEsol", "program": "our DFT code", "values": {"volume": 15.15, "a": 10.019, "c": 7.319}, "vCPU_hours": 1.2, "longest_run": "Our DFT code, PBEsol single point (42 atoms, 36 k-points, spin-polarised): 3.1 min on 4 vCPUs (AMD EPYC)"}, {"method": "PBEsol", "program": "VASP 6.6.1", "values": {"volume": 15.13, "a": 10.016, "c": 7.316}}, {"method": "revPBE", "program": "our DFT code", "values": {"volume": 16.22, "a": 10.266, "c": 7.465}, "vCPU_hours": 1.3, "longest_run": "Our DFT code, revPBE single point (42 atoms, 36 k-points, spin-polarised): 3.8 min on 4 vCPUs (AMD EPYC)"}, {"method": "RPBE", "program": "our DFT code", "values": {"volume": 16.37, "a": 10.3, "c": 7.485}, "vCPU_hours": 1.3, "longest_run": "Our DFT code, RPBE single point (42 atoms, 36 k-points, spin-polarised): 3.8 min on 4 vCPUs (AMD EPYC)"}], "GGAs with dispersion forces": [{"method": "BEEF-vdW", "program": "VASP 6.6.1", "values": {"volume": 15.96, "a": 10.206, "c": 7.43}}, {"method": "optB86b-vdW", "program": "VASP 6.6.1", "values": {"volume": 15.37, "a": 10.069, "c": 7.354}}, {"method": "optB88-vdW", "program": "VASP 6.6.1", "values": {"volume": 15.57, "a": 10.114, "c": 7.382}}, {"method": "PBE+D3", "program": "our DFT code", "values": {"volume": 15.41, "a": 10.082, "c": 7.354}, "vCPU_hours": 1.3, "longest_run": "Our DFT code, PBE+D3 single point (42 atoms, 36 k-points, spin-polarised): 3.0 min on 4 vCPUs (AMD EPYC)"}, {"method": "rev-vdW-DF2", "program": "VASP 6.6.1", "values": {"volume": 15.42, "a": 10.08, "c": 7.36}}, {"method": "revPBE+D3", "program": "our DFT code", "values": {"volume": 15.39, "a": 10.082, "c": 7.344}, "vCPU_hours": 0.98, "longest_run": "Our DFT code, revPBE+D3 single point (42 atoms, 36 k-points, spin-polarised): 3.8 min on 4 vCPUs (AMD EPYC)"}, {"method": "rVV10", "program": "VASP 6.6.1", "values": {"volume": 15.86, "a": 10.178, "c": 7.427}}, {"method": "vdW-DF-cx", "program": "VASP 6.6.1", "values": {"volume": 15.2, "a": 10.029, "c": 7.328}}, {"method": "vdW-DF2", "program": "VASP 6.6.1", "values": {"volume": 16.65, "a": 10.352, "c": 7.534}}, {"method": "vdW-DF3-opt2", "program": "VASP 6.6.1", "values": {"volume": 15.34, "a": 10.06, "c": 7.349}}], "meta-GGAs": [{"method": "LAK", "program": "VASP 6.6.1", "values": {"volume": 15.8, "a": 10.157, "c": 7.429}}, {"method": "MS2", "program": "VASP 6.6.1", "values": {"volume": 15.27, "a": 10.053, "c": 7.33}}, {"method": "revTPSS", "program": "VASP 6.6.1", "values": {"volume": 15.45, "a": 10.085, "c": 7.366}}, {"method": "r²SCAN", "program": "our DFT code", "values": {"volume": 15.35, "a": 10.06, "c": 7.357}, "vCPU_hours": 0.49, "longest_run": "Our DFT code, r²SCAN single point with band energies (42 atoms, 3×3×3 k-mesh, bands at 24 k-points): 29 s on 16 vCPUs (AMD EPYC)"}, {"method": "r²SCAN", "program": "VASP 6.6.1", "values": {"volume": 15.39, "a": 10.071, "c": 7.36}}, {"method": "r²SCAN+D3", "program": "our DFT code", "values": {"volume": 15.18, "a": 10.02, "c": 7.334}, "vCPU_hours": 0.46, "longest_run": "Our DFT code, r²SCAN+D3 relaxation (42 atoms, 36 k-points, 7 steps): 24 s on 16 vCPUs (AMD EPYC)"}, {"method": "r²SCAN+D4", "program": "our DFT code", "values": {"volume": 15.21, "a": 10.026, "c": 7.337}, "vCPU_hours": 1.3, "longest_run": "Our DFT code, r²SCAN+D4 single point (42 atoms, 36 k-points, spin-polarised): 73 s on 16 vCPUs (Intel Xeon)"}, {"method": "r²SCAN+rVV10", "program": "our DFT code", "values": {"volume": 15.16, "a": 10.014, "c": 7.333}, "vCPU_hours": 0.63, "longest_run": "Our DFT code, r²SCAN+rVV10 single point (42 atoms, 36 k-points, spin-polarised): 61 s on 16 vCPUs (Intel Xeon)"}, {"method": "SCAN", "program": "VASP 6.6.1", "values": {"volume": 15.29, "a": 10.049, "c": 7.343}}], "hybrid functionals": [{"method": "B3LYP", "program": "our DFT code", "values": {"volume": 15.94, "a": 10.197, "c": 7.434}, "vCPU_hours": 8.4, "longest_run": "Our DFT code, B3LYP relaxation (42 atoms, 12 k-points, 8 steps): 27 min on 16 vCPUs (Intel Xeon)"}, {"method": "HSE06", "program": "our DFT code", "values": {"volume": 15.4, "a": 10.073, "c": 7.361}, "vCPU_hours": 4.8, "longest_run": "Our DFT code, HSE06 relaxation (42 atoms, 12 k-points, 6 steps): 13 min on 16 vCPUs (AMD EPYC)"}, {"method": "HSE06+D3", "program": "our DFT code", "values": {"volume": 14.94, "a": 9.968, "c": 7.291}, "vCPU_hours": 6.4, "longest_run": "Our DFT code, HSE06+D3 relaxation (42 atoms, 12 k-points, 7 steps): 19 min on 16 vCPUs (Intel Xeon)"}, {"method": "HSEsol", "program": "our DFT code", "values": {"volume": 14.95, "a": 9.966, "c": 7.299}, "vCPU_hours": 12, "longest_run": "Our DFT code, HSEsol relaxation (42 atoms, 12 k-points, 8 steps): 40 min on 16 vCPUs (AMD EPYC)"}, {"method": "PBE0", "program": "our DFT code", "values": {"volume": 15.38, "a": 10.069, "c": 7.359}, "vCPU_hours": 10, "longest_run": "Our DFT code, PBE0 relaxation (42 atoms, 12 k-points, 6 steps): 33 min on 16 vCPUs (AMD EPYC)"}, {"method": "r²SCAN0", "program": "our DFT code", "values": {"volume": 15.15, "a": 10.008, "c": 7.337}, "vCPU_hours": 5.2, "longest_run": "Our DFT code, r²SCAN0 relaxation (42 atoms, 12 k-points, 7 steps): 15 min on 16 vCPUs (AMD EPYC)"}, {"method": "r²SCANh", "program": "our DFT code", "values": {"volume": 15.27, "a": 10.039, "c": 7.35}, "vCPU_hours": 7.4, "longest_run": "Our DFT code, r²SCANh relaxation (42 atoms, 12 k-points, 6 steps): 21 min on 16 vCPUs (Intel Xeon)"}]}, "without_a_value": [{"methods": ["HSE06 in VASP"], "why": "Our set-up doesn't run it."}, {"methods": ["r²SCAN in ABINIT"], "why": "Our set-up doesn't run it."}, {"methods": ["r²SCAN-L in VASP"], "why": "Our set-up doesn't run it."}, {"methods": ["OFR2 in VASP"], "why": "Our set-up doesn't run it."}], "notes_on_the_results": {"notes": ["The starting structure is a measured one, from a paper's table, with 42 atoms in the primitive cell."]}}